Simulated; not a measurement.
{"title": "PH₂C(CH₃)₃(g) → PHC(CH₃)₃* + H*, at the two atoms of one dimer (bare As and bare As) on AlAs(001)-c(4×4)β", "sort": "dissociative adsorption", "process": "epitaxy on AlAs from the vapour, or its doping, pretreatment or contamination", "equation": "PH₂C(CH₃)₃(g) → PHC(CH₃)₃* + H*", "surface": "AlAs(001)-c(4×4)β: blocks of three As dimers on a whole layer of As. It is clean. The site is the two atoms of one dimer (As and As), which are bare. That dimer is the middle one of its block. In the equation, * marks a group on the surface.", "molecules": ["tert-butylphosphine"], "series": [{"series": "dissociative adsorption, as the crystal changes (reaction: PH₂C(CH₃)₃(g) → PHC(CH₃)₃* + H*; face: (001)-c(4×4)β; cover of the other sites: none; at the two atoms of one dimer (bare As and bare As))", "what_changes": "the crystal", "here": "AlAs"}, {"series": "dissociative adsorption, as the reaction changes (crystal: AlAs; face: (001)-c(4×4)β; cover of the other sites: none; at the two atoms of one dimer (bare As and bare As))", "what_changes": "the reaction", "here": "PH₂C(CH₃)₃(g) → PHC(CH₃)₃* + H*"}, {"series": "dissociative adsorption, as the face changes (reaction: PH₂C(CH₃)₃(g) → PHC(CH₃)₃* + H*; crystal: AlAs; cover of the other sites: none)", "what_changes": "the face", "here": "(001)-c(4×4)β, at the two atoms of one dimer (bare As and bare As)"}], "method": {"slab": "The slab has 8 atomic layers, and was built at the bulk's r²SCAN+rVV10 lattice constants. Its lowest two layers are held, as is the underside's ending of H on three dangling bonds in four. The top's reconstruction and cover were chosen, and weren't tested against others. For this record DFT relaxed all but the 28 held atoms of the slab's 74 (Al₂₄As₃₈H₁₂), in a periodic cell of 11.33 by 11.33 Å at 90° (1.28 nm²) that is 30 Å high. Any DFT that went into making the slab beforehand, as for its lattice constants, was done in our DFT code, another plane-wave PAW code.", "dft": "Plane-wave PAW DFT in VASP 6.6.1, with a cutoff of 500 eV, a 2×2 mesh of k-points shifted from Γ by 0.5 and 0.5 of a step, Gaussian smearing of 0.02 eV and a dipole correction. Each gas is one molecule in a box, at the same cutoff. The PAW datasets are VASP's Al, As_d, C_GW_new, H_GW and P_h, whose projectors are applied in real space on slabs. Structures were converged on r²SCAN+rVV10's own forces, to 0.03 eV/Å unless a doubt says otherwise, by our optimiser, in which a learned potential only chooses the next point. Each energy is then a single point from a fresh start, with its total moment held at a whole number. Where a closed shell on a slab had orbitals that polarise easily, or a narrow gap, a start with opposed moments was tried too, and a triplet if that won, if the gap was narrow or, in r²SCAN+rVV10, if one atom had filled and empty levels close together. A molecule with a small gap was tried at other total moments. Other methods began from r²SCAN+rVV10's moments, and on a slab kept an open shell's total. The lowest state is given, and that search can miss a lower one. The values in HSE06-D3(BJ), rev-vdW-DF2 and RPBE are such single points on r²SCAN+rVV10's structures, and not those methods' own minima or saddles. RPBE has no dispersion term, so can put a state that dispersion binds, as it does a large adsorbed molecule, far too high. Short launches in RPBE start each run, seed its spins, and print the charges of r²SCAN+rVV10's orbitals, which they then hold still. Their energies and forces, of which VASP can warn, aren't used.", "search": "Paths were searched with the potential PET-MAD (PET-MAD-S 1.6, learned from r²SCAN without spin), with D3(BJ) added. From 2 choices of reacting atoms it relaxed 112 poses with the bonds half made, tried to climb from 16 of them to saddles, and drove the bonds from 10 other starts, and found 10 paths, repeats included. 6 of the lowest paths were then tried in DFT. The record gives one that runs downhill from the gas if there is one, and otherwise the lowest, preferring those without side reactions. Each saddle has a negative curvature in DFT, and was followed down on both sides. A lower path, or another reaction altogether, may exist. Any barrier between the gas and the path's start wasn't searched for in DFT.", "zero_point_terms": "They are harmonic, from the vibrations of 10 atoms at and around the reacting bonds, with all the others held. Each is for r²SCAN+rVV10's own states, and needn't suit a method whose value is between others. None is given for a value whose free molecule isn't wholly among those atoms. DFT's are from central differences of 0.03 Å, which soften the turning of an X–H, so that a free H₂'s or HF's reads up to about 200i cm⁻¹. "}, "known_errors": ["This sort of step missed our check against measurements. Against 3 measured activation energies of hydrides' and HCl's sticking on Si(001) and Ge(001), with zero-point terms added and the lowest of our mechanisms for each, r²SCAN+rVV10 was off by 0.33 eV on average (98% of their mean size), and too low in each. On the same structures the error was 0.26 eV (77%) in HSE06-D3(BJ), 0.21 eV (62%) in rev-vdW-DF2, 0.19 eV (57%) in RPBE. An apparent activation energy of sticking is only a rough measure of the saddle's energy from the gas. These checks, and any counts of repeated searches, are from calculations in our DFT code, another code. On our DFT code's structures for 81 cases, VASP's barriers and energies differed from that code's by a mean 0.016 eV in r²SCAN+rVV10 (1.4% of their mean size), by 0.009 eV or less in HSE06-D3(BJ) and RPBE (under 1%), and by 0.031 eV in rev-vdW-DF2 (3%). In the 38 quickest of 64 cases that were repeated whole, r²SCAN+rVV10's values differed by a median 0.013 eV (1%). But three of those searches ended with another path or site, and had values up to fourfold, or 1.5 eV, apart.", "In 94 random steps of this kind, a second search with two to four times the tries found a path more than 0.1 eV lower, or one with no barrier, in 6, where barriers averaged 1.0 eV. Six slower ones hadn't ended, and neither search can find a mechanism that wasn't among its routes.", "In our DFT code, a finer k-mesh moved barriers and reaction energies by under 0.01 eV on average (under 1%), and by 0.17 eV at most.", "Energies are electronic ones, extrapolated to no smearing, with no zero-point, thermal or entropy terms and no spin–orbit coupling. They hold for this slab and coverage, and the slab's size wasn't varied for this case."], "doubts": ["Some of these results are doubtful; see the notes after them."], "reacting_bonds": {"site_and_mechanism": "PHC(CH₃)₃ goes to a surface As atom and H to the other", "bonds_to_form": ["P75–As4", "H89–As6"], "bonds_to_break": ["P75–H89"], "bonds_free_to_break_or_stay": ["As4–As6"]}, "outcome": "One saddle was found on the path.", "values": [{"quantity": "barrier", "definition": "The energy of the saddle less that of the path's start.", "eV": {"r²SCAN+rVV10": 1.88, "HSE06-D3(BJ)": 1.95, "rev-vdW-DF2": 1.77, "RPBE": 1.9}, "agreement": "The slab's 3 methods with dispersion span 0.18 eV, or 10% of r²SCAN+rVV10's value.", "zero_point_term_to_add_eV": {"r²SCAN+rVV10": -0.1}}, {"quantity": "saddle's energy from the gas", "definition": "The energy of the saddle less that of the reactants apart. It's negative where the saddle lies below the gas's level.", "eV": {"r²SCAN+rVV10": 1.42, "HSE06-D3(BJ)": 1.35, "rev-vdW-DF2": 1.36, "RPBE": 2.07}, "agreement": "The slab's 3 methods with dispersion agree on the sign, and span 0.07 eV, or 5% of r²SCAN+rVV10's value. RPBE, without dispersion, has the same sign as r²SCAN+rVV10."}, {"quantity": "reverse barrier", "definition": "The energy of the saddle less that of the path's end.", "eV": {"r²SCAN+rVV10": 0.51, "HSE06-D3(BJ)": 0.61, "rev-vdW-DF2": 0.47, "RPBE": 0.43}, "agreement": "The slab's 3 methods with dispersion span 0.14 eV, or 27% of r²SCAN+rVV10's value.", "zero_point_term_to_add_eV": {"r²SCAN+rVV10": -0.06}}, {"quantity": "largest rise", "definition": "Each method's own largest rise from one state to a later one, between the reactants and the products, among the states that it calculated. In r²SCAN+rVV10 it's from the path's start to the saddle.", "eV": {"r²SCAN+rVV10": 1.88, "HSE06-D3(BJ)": 1.95, "rev-vdW-DF2": 1.77, "RPBE": 2.07}, "agreement": "The slab's 3 methods with dispersion span 0.18 eV, or 10% of r²SCAN+rVV10's value.", "zero_point_term_to_add_eV": {"r²SCAN+rVV10": -0.1}}, {"quantity": "adsorption energy", "definition": "The energy of the path's start less that of the reactants apart. It's negative where the gas binds, before it reacts. Only places near the reacting sites were searched.", "eV": {"r²SCAN+rVV10": -0.46, "HSE06-D3(BJ)": -0.6, "rev-vdW-DF2": -0.41, "RPBE": 0.17}, "agreement": "The slab's 3 methods with dispersion agree on the sign, and span 0.19 eV, or 41% of r²SCAN+rVV10's value. RPBE, without dispersion, has the opposite sign to r²SCAN+rVV10."}, {"quantity": "reaction energy", "definition": "The energy of the path's end less that of the reactants apart. It's negative where the step releases energy. The product is the minimum in which this path ends, and may not be the lowest."}, {"quantity": "reaction energy to the lowest product found", "definition": "The same equation's energy, to the lowest product of a separate search over sites and conformers, which a learned potential proposed and DFT relaxed. No path to that product was calculated. This case's series take this value. Its route or site, before it relaxed: PHC(CH₃)₃ goes to a surface As atom and H to the other. In it As4 is bonded to H89, As11 and As10; As6 is bonded to P75, As12 and As14; P75 is bonded to H90, C76 and As6; H89 is bonded to As4.", "eV": {"r²SCAN+rVV10": -0.54, "HSE06-D3(BJ)": -0.78, "rev-vdW-DF2": -0.43, "RPBE": 0.47}, "agreement": "The slab's 3 methods with dispersion agree on the sign, and span 0.35 eV, or 65% of r²SCAN+rVV10's value. RPBE, without dispersion, has the opposite sign to r²SCAN+rVV10."}], "rate_constants": {"about": "log₁₀ of rates in s⁻¹ over one saddle at one site, by harmonic transition-state theory. Each takes its method's energies, and r²SCAN+rVV10's quantum vibrations of the atoms that the zero-point terms cover, with those under 50 cm⁻¹ raised to that. The spread is that of the methods with dispersion. It isn't the whole error, since tunnelling, other paths, anharmonic motion and the other atoms' entropy are left out. None is given where a barrier is too low for the theory, or from a molecule that the method binds by under 3kT. They haven't been checked against measurements, and aren't rates of growth or etching.", "tables": [{"of": "From the path's start over the saddle. The molecule can desorb instead, so this doesn't rank gases by how readily they react.", "rates": [{"celsius": 400, "log10_per_second": {"r²SCAN+rVV10": -0.4, "HSE06-D3(BJ)": -0.9, "rev-vdW-DF2": 0.4, "RPBE": null}, "spread_in_decades": 1.3}, {"celsius": 550, "log10_per_second": {"r²SCAN+rVV10": 2.1, "HSE06-D3(BJ)": 1.7, "rev-vdW-DF2": 2.7, "RPBE": null}, "spread_in_decades": 1.0}, {"celsius": 700, "log10_per_second": {"r²SCAN+rVV10": 3.8, "HSE06-D3(BJ)": 3.4, "rev-vdW-DF2": 4.3, "RPBE": null}, "spread_in_decades": 0.9}]}, {"of": "Backwards from the path's end over the saddle.", "rates": [{"celsius": 400, "log10_per_second": {"r²SCAN+rVV10": 9.4, "HSE06-D3(BJ)": 8.6, "rev-vdW-DF2": 9.6, "RPBE": 10.0}, "spread_in_decades": 1.0}, {"celsius": 550, "log10_per_second": {"r²SCAN+rVV10": 10.0, "HSE06-D3(BJ)": 9.4, "rev-vdW-DF2": 10.2, "RPBE": 10.5}, "spread_in_decades": 0.8}, {"celsius": 700, "log10_per_second": {"r²SCAN+rVV10": 10.5, "HSE06-D3(BJ)": 9.9, "rev-vdW-DF2": 10.6, "RPBE": 10.9}, "spread_in_decades": 0.7}]}]}, "notes": ["HSE06-D3(BJ)'s exact exchange is on VASP's coarser grid (PRECFOCK = Fast). "], "states": {"about": "All of these are r²SCAN+rVV10's, unless a key names another method. An atom's number is its place in the cell, and a bonded neighbour is any atom within about 1.3 times the sum of the covalent radii, which at a saddle can be a mere contact. Energies count from the surface before the step, with any arriving gas far away. An imaginary wavenumber is from DFT's curvature along a direction that the optimiser's model gave, so its size is roughly a lower limit. Stiff vibrations are the harmonic ones above 1300 cm⁻¹, of the atoms around the reacting bonds alone. A slab's gap and edges are those of the whole thin slab at its k-points, surface states and underside included, so they aren't the material's own. Those points omit Γ, so they can overstate even the slab's gap, and serve only to compare states. Where a molecule has no bound empty level, its LUMO is a state of its box. The dipole is the whole cell's, and is positive where its positive end is on top. Bader's charges are left out where their basins were doubtful, and on a slab with covalent bonds between like atoms, where their signs can mislead. Hirshfeld's are on another scale, and are usually several times smaller. ", "in_order": [{"state": "the surface before the step", "is": "a minimum", "lengths_Å": {"As4–As6": 2.57}, "bonded_neighbours_Å": {"As4": "As10 2.50, As11 2.50, As6 2.57", "As6": "As14 2.50, As12 2.50, As4 2.57"}, "hirshfeld_charges_e": {"As4": 0.07, "As6": 0.07}, "gap_eV": {"r²SCAN+rVV10": 1.18}, "band_edges_from_the_vacuum_eV": {"r²SCAN+rVV10": {"highest_filled": -5.33, "lowest_empty": -4.15}, "HSE06-D3(BJ)": {"highest_filled": -5.55, "lowest_empty": -3.92}}, "dipole_e_Å": -0.37}, {"state": "the arriving gas", "is": "a molecule of PC₄H₁₁", "lengths_Å": {"P75–H89": 1.42}, "stiff_vibrations_per_cm": [2362, 2371], "bonded_neighbours_Å": {"P75": "H89 1.42, H90 1.42, C76 1.88", "H89": "P75 1.42"}, "hirshfeld_charges_e": {"P75": 0.07, "H89": -0.02}, "homo_lumo_gap_eV": {"r²SCAN+rVV10": 5.78, "HSE06-D3(BJ)": 6.06}}, {"state": "the path's start", "is": "a minimum", "energy_eV": -0.46, "lengths_Å": {"P75–As4": 3.5, "H89–As6": 3.46, "P75–H89": 1.42, "As4–As6": 2.57}, "stiff_vibrations_per_cm": [2361, 2382], "bonded_neighbours_Å": {"As4": "As10 2.50, As11 2.50, As6 2.57", "As6": "As14 2.50, As12 2.51, As4 2.57", "P75": "H89 1.42, H90 1.42, C76 1.88", "H89": "P75 1.42"}, "hirshfeld_charges_e": {"As4": 0.07, "As6": 0.07, "P75": 0.11, "H89": -0.01}, "gap_eV": {"r²SCAN+rVV10": 1.22, "HSE06-D3(BJ)": 1.68}, "dipole_e_Å": 0.11}, {"state": "the saddle", "is": "a saddle", "energy_eV": 1.42, "lengths_Å": {"P75–As4": 2.53, "H89–As6": 1.65, "P75–H89": 1.93, "As4–As6": 2.53}, "angles_deg": {"H89–P75–As4": 82, "As6–As4–P75": 74, "P75–H89–As6": 116, "As4–As6–H89": 87}, "imaginary_wavenumber_per_cm": 520, "stiff_vibrations_per_cm": [1394, 2349], "bonded_neighbours_Å": {"As4": "As11 2.51, As6 2.53, As10 2.97, P75 2.53", "As6": "H89 1.65, As14 2.47, As4 2.53, As12 2.55", "P75": "H90 1.42, C76 1.90, As4 2.53", "H89": "As6 1.65"}, "hirshfeld_charges_e": {"As4": 0.13, "As6": 0.14, "P75": 0.08, "H89": -0.01}, "gap_eV": {"r²SCAN+rVV10": 0.88, "HSE06-D3(BJ)": 1.27}, "dipole_e_Å": 0.25}, {"state": "the path's end", "is": "a minimum", "lengths_Å": {"P75–As4": 2.4, "H89–As6": 1.52, "P75–H89": 3.29, "As4–As6": 2.52}, "stiff_vibrations_per_cm": [2161, 2311], "bonded_neighbours_Å": {"As4": "P75 2.40, As6 2.52, As11 2.53", "As6": "H89 1.52, As14 2.47, As4 2.52, As12 2.53", "P75": "H90 1.43, C76 1.91, As4 2.40", "H89": "As6 1.52"}, "hirshfeld_charges_e": {"As4": 0.14, "As6": 0.17, "P75": 0.04, "H89": 0.01}, "gap_eV": {"r²SCAN+rVV10": 0.71, "HSE06-D3(BJ)": 1.13}, "dipole_e_Å": 0.16, "other_bonds_since_the_reactants": "As4–As10 parted"}]}, "structures": {"about": "Positions in Å of the reacting groups and the atoms that hold them, with the vacuum along +z. The slab is periodic in its plane, so two bonded atoms may be printed a cell apart. The minima and saddles are r²SCAN+rVV10's.", "the path's start": "As4 6.22 6.20 16.73; As6 8.04 8.02 16.73; As10 7.18 4.41 15.26; As11 4.41 7.19 15.31; As12 9.83 7.07 15.25; As14 7.07 9.84 15.31; P75 6.23 8.56 19.31; C76 5.00 8.75 20.72; C77 4.05 7.55 20.66; H78 3.30 7.63 21.45; H79 3.52 7.51 19.70; H80 4.58 6.60 20.79; C81 5.73 8.77 22.07; H82 4.99 8.88 22.88; H83 6.28 7.85 22.24; H84 6.42 9.61 22.14; C85 4.23 10.05 20.52; H86 3.51 10.18 21.34; H87 4.90 10.92 20.52; H88 3.68 10.05 19.58; H89 7.14 9.58 19.68; H90 7.01 7.50 19.85", "the saddle": "As4 6.12 6.57 17.09; As6 8.02 8.14 16.53; As10 7.12 4.35 15.40; As11 4.37 7.31 15.44; As12 9.90 7.00 15.24; As14 7.00 9.99 15.24; P75 6.22 8.28 18.96; C76 4.97 8.30 20.40; C77 4.02 7.12 20.27; H78 3.32 7.12 21.12; H79 3.42 7.19 19.35; H80 4.55 6.17 20.26; C81 5.79 8.18 21.69; H82 5.11 8.24 22.55; H83 6.32 7.23 21.74; H84 6.52 8.99 21.79; C85 4.21 9.63 20.41; H86 3.54 9.65 21.28; H87 4.89 10.48 20.47; H88 3.59 9.74 19.51; H89 7.83 8.79 18.03; H90 7.09 7.31 19.51", "the path's end": "As4 6.11 6.68 17.23; As6 7.98 8.16 16.43; As10 7.11 4.33 15.42; As11 4.38 7.34 15.51; As12 9.87 6.97 15.24; As14 6.97 10.07 15.24; P75 5.54 8.21 18.99; C76 4.63 6.95 20.09; C77 3.42 6.38 19.34; H78 2.85 5.72 20.01; H79 2.75 7.17 18.99; H80 3.71 5.78 18.48; C81 5.54 5.81 20.55; H82 4.98 5.14 21.22; H83 5.90 5.21 19.71; H84 6.41 6.18 21.09; C85 4.15 7.75 21.31; H86 3.61 7.08 21.99; H87 4.99 8.18 21.86; H88 3.48 8.56 21.01; H89 8.55 8.69 17.73; H90 6.84 7.99 19.54"}, "notes_on_the_results": {"doubts": ["By the path's end, As4–As10 parted too. The equation doesn't show that, and the energies include it."]}, "run_times": ["relaxations with the learned potential PET-MAD and D3(BJ) (74 atoms): 29 s on 8 vCPUs (AMD EPYC).", "search for the step's paths with the learned potential PET-MAD and D3(BJ) (90 atoms): 694 s on 16 vCPUs (Intel Xeon).", "r²SCAN+rVV10 relaxation in VASP, with the learned potential PET-MAD choosing the steps, 7 runs (74 to 90 atoms): 962 to 1,948 s each on 32 vCPUs (AMD EPYC, Intel Xeon).", "r²SCAN+rVV10 single point in VASP, after a rough start in RPBE, 10 runs (74 to 90 atoms): 1,280 to 3,083 s each on 32 vCPUs (AMD EPYC, Intel Xeon).", "r²SCAN+rVV10 relaxation of a molecule in VASP, with the learned potential PET-MAD choosing the steps (16 atoms): 2,331 s on 8 vCPUs (AMD EPYC).", "r²SCAN+rVV10 single point of a molecule in VASP, after a rough start in RPBE (16 atoms): 212 s on 8 vCPUs (Intel Xeon).", "r²SCAN+rVV10 search for saddles and their ends in VASP, with the learned potential PET-MAD choosing the steps (90 atoms): 13,588 s on 32 vCPUs (AMD EPYC).", "rev-vdW-DF2 single point of a molecule in VASP, after a rough start in RPBE (16 atoms): 79 s on 8 vCPUs (AMD EPYC).", "RPBE single point of a molecule in VASP, after a rough start in RPBE (16 atoms): 47 s on 8 vCPUs (AMD EPYC).", "HSE06-D3(BJ) single point of a molecule in VASP, after a rough start in RPBE (16 atoms): 49 s on 8 vCPUs (AMD EPYC).", "rev-vdW-DF2 single point in VASP, after a rough start in RPBE, 5 runs (74 to 90 atoms): 662 to 1,063 s each on 32 vCPUs (AMD EPYC, Intel Xeon).", "RPBE single point in VASP, after a rough start in RPBE, 5 runs (74 to 90 atoms): 587 to 874 s each on 32 vCPUs (AMD EPYC, Intel Xeon).", "HSE06-D3(BJ) single point in VASP, after a rough start in RPBE, 5 runs (74 to 90 atoms): 7,989 to 26,751 s each on 32 vCPUs (AMD EPYC, Intel Xeon).", "r²SCAN+rVV10 force constants by finite differences in VASP, 4 runs (74 to 90 atoms): 9,075 to 15,901 s each on 32 vCPUs (AMD EPYC).", "r²SCAN+rVV10 force constants by finite differences in VASP (16 atoms): 1,170 s on 8 vCPUs (AMD EPYC).", "search for the lowest product with the learned potential PET-MAD and D3(BJ) (90 atoms): 276 s on 16 vCPUs (Intel Xeon)."]}